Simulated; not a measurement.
{"formula": "Y3Pd4Zn4", "space_group": "Immm", "property": "relaxed structure and formation energy", "method": {"name": "r²SCAN", "program": "our DFT code", "known_error": "On alloys and other crystals with few anions or none in our tests, it missed measured formation enthalpies by 0.05 eV per atom and volumes by 1.5% on average. Its competing phases and elements may have used any of our builds. Put on one zero, their energies agreed within 0.13 meV per atom in nine of ten, but about one magnetic run in fifty ended in another state."}, "notes": ["A learned potential took the relaxation's first steps, and DFT finished it. No distortion of lower symmetry was looked for, except any that an order of spins or orbitals brings, so the crystal may be unstable against one.", "The hull is built from a list of measured and predicted phases of these elements, in the same method. Most of those were relaxed by a learned potential and then loosely by DFT, which in a few left the potential's cell as it was.", "In our tests the cohesive energies of 22 transition metals missed by 0.4 eV per atom on average, and a compound carries its elements' errors in proportion.", "The states at the Fermi level are averaged over about 0.1 eV.", "A label such as Y1 counts that element's sites, in the structure's order.", "The formation energy is relative to hcp Y (ferromagnetic in r²SCAN, unlike the real metal; the moments lower that metal by about 40 meV per Y atom), fcc Pd (ferromagnetic in r²SCAN, unlike the real metal; the moments lower that metal by about 10 meV per Pd atom) and hcp Zn.", "Our list of phases has no other structure of this formula, so none was compared."], "structure": {"cell": {"a": 4.069, "b": 7.235, "c": 14.029}, "sites": [["Y", "2a", 0, 0, 0], ["Y", "4j", 0.5, 0, 0.3722], ["Pd", "4h", 0, 0.1935, 0.5], ["Pd", "4i", 0, 0, 0.2176], ["Zn", "8l", 0, 0.3059, 0.3272]], "relaxed_in": "r²SCAN", "before_relaxation": {"source": "a calculated one from the Alexandria database", "space_group": "Immm", "cell": {"a": 4.081, "b": 7.354, "c": 14.134}, "sites": [["Y", "2a", 0, 0, 0], ["Y", "4j", 0.5, 0, 0.3729], ["Pd", "4h", 0, 0.1926, 0.5], ["Pd", "4i", 0, 0, 0.2176], ["Zn", "8l", 0, 0.3035, 0.327]]}}, "values": {"formation_energy_eV_per_atom": -0.721, "energy_above_hull_meV_per_atom": 31, "cohesive_energy_eV_per_atom": 3.87, "band_gap_eV": 0.0, "states_at_fermi_level_per_eV_per_atom": 0.43, "unenhanced_sommerfeld_coefficient_mJ_per_K2_per_mol_of_atoms": 1.01, "density_g_per_cm3": 7.67, "volume_Å3_per_atom": 18.77, "magnetic_order": "none", "dimensions_of_bonding": 3, "is_polar": false, "nearest_neighbours_Å": {"Pd–Zn": 2.55, "Y–Pd": 2.97}, "neighbours": {"Y1": "6 Pd (4 at 3.01 and 2 at 3.05 Å) and 8 Zn at 3.46 Å", "Y2": "6 Pd (2 at 2.97 and 4 at 3.05 Å), 6 Zn (4 at 3.07 and 2 at 3.13 Å) and 1 Y at 3.58 Å", "Pd1": "2 Zn at 2.56 Å, 1 Pd at 2.80 Å and 6 Y (2 at 3.01 and 4 at 3.05 Å)", "Pd2": "6 Zn (4 at 2.55 and 2 at 2.69 Å) and 3 Y (2 at 2.97 and 1 at 3.05 Å)", "Zn": "4 Pd (2 at 2.55, 1 at 2.56 and 1 at 2.69 Å), 3 Zn (1 at 2.81 and 2 at 3.08 Å) and 5 Y (2 at 3.07, 1 at 3.13 and 2 at 3.46 Å)"}, "lowest_mixture_of_other_formulas": [{"formula": "YPdZn", "space_group": "Pnma", "share_of_atoms": 0.545, "formation_energy_eV_per_atom": -0.771, "structure_is_from": "the Materials Project"}, {"formula": "YPd2Zn3", "space_group": "P6/mmm", "share_of_atoms": 0.273, "formation_energy_eV_per_atom": -0.668, "structure_is_by_analogy": true}, {"formula": "YPd2Zn", "space_group": "P6_3/mmc", "share_of_atoms": 0.182, "formation_energy_eV_per_atom": -0.82, "structure_is_by_analogy": true}], "energy_above_that_mixture_meV_per_atom": 31}, "repeats": [{"of": "relaxation and ground state", "report": ["VASP relaxed Y₃Pd₄Zn₄ again in r²SCAN, from our DFT code's structure but with its own starting spins, with VASP's own PAW files and energies of the elements. Our DFT code's values are in brackets.", "It has space group Immm, with a = 4.050 Å (4.069 Å), b = 7.277 Å (7.235 Å), c = 14.047 Å (14.029 Å), and no atom shifted by more than 0.004 Å within the cell.", "Formation energy: −0.724 eV per atom (−0.721).", "Volume: 18.82 Å³ per atom (18.77).", "Gap: 0.00 eV (0.00)."], "run_times": {"this_calculation": ["The learned potential PET-OMat, finite-difference Hessian to precondition DFT's relaxation, 2 runs (11 atoms): 12 s each on 4 vCPUs (AMD EPYC)."]}}], "notes_on_the_results": {"notes": ["The relaxed crystal is itself among the listed phases, one built by analogy with a form of La₃Pd₄Zn₄.", "No lower state came from starting with parallel or opposed spins."]}, "run_times": {"relaxation_and_ground_state": ["The learned potential PET-MAD, first guess at the structure, which DFT may not use (11 atoms): 13 s on 4 vCPUs (AMD EPYC).", "Our DFT code, r²SCAN single point, 10 runs (11 atoms): from 8 s (160 k-points, light settings) to 22 s (160 k-points, spin-polarised, light settings) on 4 vCPUs (AMD EPYC), summing to 2.5 min.", "Our DFT code, r²SCAN single point, 3 runs (22 atoms, spin-polarised, light settings): from 24 s (120 k-points) to 27 s (96 k-points) on 16 vCPUs (AMD EPYC), summing to 76 s.", "Our DFT code, r²SCAN relaxation (11 atoms, 192 k-points, 4 steps): 9 s on 16 vCPUs (AMD EPYC).", "Our DFT code, r²SCAN single point with band energies (11 atoms, 240 k-points, bands at 171 k-points): 16 s on 16 vCPUs (AMD EPYC).", "Together these used 38 vCPU-minutes."]}}